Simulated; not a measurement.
{"formula": "VFe4Al3", "space_group": "P4/mmm", "property": "magnetocrystalline anisotropy and orbital moments", "method": {"name": "r²SCAN with spin–orbit coupling, in the projected form, by second variation, summed by tetrahedra", "program": "dft", "known_error": "On 20 ferromagnetic metals in our tests, given their measured structures and orders, it had the measured easy direction for 16 and the anisotropy constant within a factor of two for 10, but another order can reverse its sign. r²SCAN has no unique form for spins that can tilt. On 60 random magnets with small cells, in the DFT code but with smearing, older PAW data and coarser k-meshes, the spin–orbit part in its multicollinear form, which we trust less, differed from the projected form's by a median of 21%, and had the other sign for 6. In the projected form, second variation came within 10% of self-consistent runs for 56 of the 58 of those that had both."}, "notes": ["In the calculated order, spins are parallel out to 2.71 Å, and opposed in half of the Fe1–Fe1 pairs at 2.85 Å and in half of the Fe2–Fe2 pairs at 2.85 Å. An element's sites are numbered as they come in the structure. The real crystal's pattern can be another.", "The anisotropy is for 0 K, and includes the dipolar energy. We haven't tested the orbital moments against measurements.", "The remaining notes are on the crystal's structure and ground state.", "r²SCAN puts the magnetic metals Cr, Fe and Co too low in energy beside many of their compounds, so one that has been made can seem unstable, most of all where that element is among its competing phases.", "r²SCAN can give a metal moments that are too large, or that the real one lacks, and can choose the wrong order."], "caution": "The crystal's structure or ground state is in some doubt; see the notes after the results.", "values": {"anisotropy_constant_MJ_per_m3": 0.52, "anisotropy_energy_meV_per_magnetic_atom": 0.077, "easy_axis": "a", "hard_axis": "c", "direction_is_clear_of_the_k_point_error": true, "orbital_moments_μB": {"spins along a": {"Fe1": 0.016, "Fe2": 0.06}, "spins along b": {"Fe1": 0.016, "Fe2": 0.055}}}, "structure": {"cell": {"a": 2.846, "c": 11.782}, "sites": [["V", "1a", 0, 0, 0], ["Fe", "2h", 0.5, 0.5, 0.1152], ["Fe", "2h", 0.5, 0.5, 0.3708], ["Al", "1b", 0, 0, 0.5], ["Al", "2g", 0, 0, 0.241]], "relaxed_in": "r²SCAN", "starting_structure": "a calculated one from the Alexandria database"}, "ground_state": {"method": "r²SCAN", "program": "dft", "energy_above_hull_meV_per_atom": 73, "magnetic_order": "antiferromagnetic"}, "notes_on_the_results": {"notes": ["Spin–orbit coupling is added to the collinear state by second variation. In r²SCAN the spin moments within atomic spheres are Fe1 ±0.68, Fe2 ±2.12 μB.", "The easiest direction is a. Spins along b cost 0.077 meV per magnetic atom more, and along c, the hardest, 0.144. The barrier between the first two is K = 0.52 MJ/m³, to within about 0.03 from the k-points and how they are summed. The order has less symmetry than the crystal, and this is for the domain whose spins are reversed by the shortest step along b and kept by that along a.", "In meV per magnetic atom, the energy along b less that along a is made of +0.058 from spin–orbit coupling in second variation with smearing, −0.004 from removing the smearing and +0.023 from the dipolar fields between the atoms (without a sample's shape). Half the change in each element's spin–orbit energy is V +0.003, Fe +0.052, Al +0.001. That splits what two elements cause together equally between them, and would add up to the first part if second order were exact.", "Orbital moments are means over a site's atoms, projected on orthogonalised (Löwdin) atomic orbitals, in second variation, and positive where parallel to the atom's spin.", "The dipolar part is summed over the spin density of the run without spin–orbit coupling. It leaves out each atom's field on itself, taking an atom to be all the points that lie nearest to it. With touching spheres as the atoms, it would be +0.020 meV per magnetic atom, in place of +0.023.", "In its projected form, r²SCAN sees the spin density only along the direction that is being tested, so a tilt of the spins away from that direction has no exchange field.", "The moments in this calculation differ from the ground state's by up to 0.13 μB, so it may be in another electronic state, with another anisotropy.", "The finest k-mesh has 1,760 points. The directions' energies are summed on it by tetrahedra, which have no smearing but converge more slowly with the k-mesh. The density, the spin and orbital moments and the elements' shares have a Gaussian smearing of 0.1 eV. The PAW data and the cutoff, of 561 eV, are the defaults of the DFT code.", "The remaining notes are on the crystal's structure and ground state.", "In its magnetic order, a distortion strains the crystal by up to 0.9%, which is averaged out in the structure that is given."]}, "run_times": {"this_property": ["r²SCAN single point (16 atoms, 220 k-points, spin-polarised): 96 s on 8 vCPUs (Intel Xeon).", "NumPy and SciPy, dipolar sum over the spin density: 8 s on 8 vCPUs (Intel Xeon).", "r²SCAN single point with force-theorem magnetic anisotropy, continued from the converged state, 2 runs (16 atoms, 220 k-points, spin-polarised): 1.7 min and 6.1 min (1,760-point k-mesh for the non-self-consistent bands) on 8 vCPUs (Intel Xeon).", "Together these used 77 vCPU-minutes."]}}